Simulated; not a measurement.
{"formula": "La2Pd4GaSb3", "space_group": "P-4m2", "property": "relaxed structure and formation energy", "method": {"name": "r²SCAN", "program": "dft", "known_error": "On compounds other than oxides and halides in our tests, it missed measured formation enthalpies by 0.06 eV per atom and volumes by 1.6% on average. Its competing phases and elements may have used any of our builds. Put on one zero, their energies agreed within 0.13 meV per atom in nine of ten, but about one magnetic run in fifty ended in another state."}, "notes": ["A learned potential took the relaxation's first steps, and DFT finished it. No distortion of lower symmetry was looked for, except any that an order of spins or orbitals brings, so the crystal may be unstable against one.", "The values with spin–orbit coupling rest on a further run, with no atom moved. All the others leave it out.", "The hull is built from a list of measured and predicted phases of these elements, in the same method. Most of those were relaxed by a learned potential and then loosely by DFT, which in a few left the potential's cell as it was.", "In our tests the cohesive energies of 22 transition metals missed by 0.4 eV per atom on average, and a compound carries its elements' errors in proportion.", "The states at the Fermi level are averaged over about 0.1 eV.", "A label such as Pd1 counts that element's sites, in the structure's order.", "Our list of phases has no other structure of this formula, so none was compared."], "structure": {"cell": {"a": 4.536, "c": 10.675}, "sites": [["La", "2g", 0, 0.5, 0.2488], ["Pd", "1a", 0, 0, 0], ["Pd", "1b", 0.5, 0.5, 0], ["Pd", "2g", 0, 0.5, 0.6212], ["Ga", "1c", 0.5, 0.5, 0.5], ["Sb", "1d", 0, 0, 0.5], ["Sb", "2g", 0, 0.5, 0.8657]], "relaxed_in": "r²SCAN", "before_relaxation": {"source": "a calculated one from the Alexandria database", "space_group": "P-4m2", "cell": {"a": 4.543, "c": 10.788}, "sites": [["La", "2g", 0, 0.5, 0.2476], ["Pd", "1a", 0, 0, 0], ["Pd", "1b", 0.5, 0.5, 0], ["Pd", "2g", 0, 0.5, 0.6231], ["Ga", "1c", 0.5, 0.5, 0.5], ["Sb", "1d", 0, 0, 0.5], ["Sb", "2g", 0, 0.5, 0.8652]]}}, "values": {"formation_energy_eV_per_atom": -0.974, "energy_above_hull_meV_per_atom": 15, "cohesive_energy_eV_per_atom": 4.45, "band_gap_eV": 0.0, "states_at_fermi_level_per_eV_per_atom": 0.42, "unenhanced_sommerfeld_coefficient_mJ_per_K2_per_mol_of_atoms": 0.98, "density_g_per_cm3": 8.61, "volume_Å3_per_atom": 21.96, "magnetic_order": "none", "formation_energy_with_spin_orbit_eV_per_atom": -0.97, "band_gap_with_spin_orbit_eV": 0.0, "states_at_fermi_level_with_spin_orbit_per_eV_per_atom": 0.42, "dimensions_of_bonding": 3, "is_polar": false, "nearest_neighbours_Å": {"Pd–Ga": 2.61, "Pd–Sb": 2.61, "La–Sb": 3.43}, "neighbours": {"La": "6 Sb (4 at 3.43 and 2 at 3.51 Å), 8 Pd at 3.49 Å and 2 Ga at 3.51 Å [1 more Sb at 4.09 Å]", "Pd1 and Pd2": "4 Sb at 2.68 Å, 4 Pd at 3.21 Å and 4 La at 3.49 Å", "Pd3": "3 Sb at 2.61 Å, 2 Ga at 2.61 Å and 4 La at 3.49 Å", "Ga": "4 Pd at 2.61 Å, 4 Sb at 3.21 Å and 4 La at 3.51 Å", "Sb1": "4 Pd at 2.61 Å, 4 Ga at 3.21 Å and 4 La at 3.51 Å", "Sb2": "5 Pd (1 at 2.61 and 4 at 2.68 Å) and 4 La at 3.43 Å [1 more La at 4.09 Å]"}, "lowest_mixture_of_other_formulas": [{"formula": "LaPd2Sb2", "space_group": "P4/nmm", "share_of_atoms": 0.5, "formation_energy_eV_per_atom": -0.955, "structure_is_from": "the Materials Project"}, {"formula": "LaPdSb", "space_group": "P6_3/mmc", "share_of_atoms": 0.3, "formation_energy_eV_per_atom": -1.268, "structure_is_from": "the Materials Project"}, {"formula": "PdGa", "space_group": "P2_13", "share_of_atoms": 0.2, "formation_energy_eV_per_atom": -0.656, "structure_is_from": "the Materials Project"}], "energy_above_that_mixture_meV_per_atom": 15}, "notes_on_the_results": {"notes": ["The formation energy is relative to double hcp La, fcc Pd (ferromagnetic in r²SCAN, unlike the real metal; the moments lower that metal by about 10 meV per Pd atom), α-Ga and rhombohedral Sb.", "No lower state came from starting with parallel or opposed spins."]}, "run_times": {"relaxation_and_ground_state": ["The learned potential PET-MAD, first guess at the structure, which DFT may not use (10 atoms): 13 s on 4 vCPUs (AMD EPYC).", "r²SCAN single point, 11 runs: from 13 s (10 atoms, 144 k-points, light settings) to 29 s (10 atoms, 144 k-points, spin-polarised, light settings) on 4 vCPUs (AMD EPYC), summing to 4.0 min.", "r²SCAN single point (20 atoms, 72 k-points, spin-polarised, light settings): 19 s on 16 vCPUs (AMD EPYC).", "r²SCAN relaxation (10 atoms, 192 k-points, 5 steps): 15 s on 16 vCPUs (AMD EPYC).", "r²SCAN single point with band energies (10 atoms, 196 k-points, bands at 121 k-points): 18 s on 16 vCPUs (AMD EPYC).", "r²SCAN single point with density of states (10 atoms, 147 k-points, 1,176-point k-mesh for the density of states): 38 s on 16 vCPUs (Intel Xeon).", "r²SCAN+SOC single point with density of states (10 atoms, 147 k-points, 1,176-point k-mesh for the density of states): 54 s on 16 vCPUs (AMD EPYC).", "Together these used 55 vCPU-minutes."]}}